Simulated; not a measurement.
{"material": "amorphous Ga₀.₇Ba₀.₃O₁.₃₅ on 4H-SiC", "family": "amorphous insulators on GaN and silicon carbide", "design": {"channel": "4H-SiC", "host": "Ga", "guest": "Ba", "share": 0.3, "nitrogen": 0}, "what": "one cell of amorphous Ga₀.₇Ba₀.₃O₁.₃₅", "formula": "Ba14Ga34O65", "method": "Quenched from the melt with the learned potential PET-MAD, which also gave the vibrations, and relaxed with its cell in r²SCAN (our DFT code). The gap with vibrations is from one snapshot, so its difference from the gap at rest is noisy. A gap is at Γ. It passes over one filled level for every 20 anions, and up to as many empty ones that are spread over fewer than ten atoms. The optical permittivity is from r²SCAN in VASP.", "check_against_measurements": {"summary": "Barriers for holes were compared with 18 photoemission values from three groups, mostly of simple oxides on GaN. A change of insulator within one group's values was 0.63 eV off, against 1.03 eV for predicting no change, but among the metal oxides alone it was hardly better than predicting no change. Barriers for electrons failed the same check (1.6 eV off, no better than no change), and oxynitrides, the interface's own dipole and the other properties are unchecked.", "properties": {"barrier for holes": {"bar": "missed, with an error in a change of 0.63 eV, where 0.5 was allowed and predicting no change gives 1.03", "least_change_taken_as_resolved": "0.65 eV"}}, "failed": {"barrier for electrons": "an error in a change of 1.63 eV, against a bar of 0.50 and 1.60 for predicting no change"}}, "known_limit": "Against 12 measured cases on GaN and SiC, ten of this method's conduction edges were within about 0.8 eV, as often high as low. MgO's was about 3 eV too low, and that of an oxide of Al and Ti 1.5 eV too high. So a change in the barrier for electrons between insulators was no better than predicting none.", "caveats": ["By our own rule, a cell is partly crystallised if its cations' strongest Bragg peak is over half a perfect crystal's. Glassy ones have 0.15 to 0.4 of it, and some lie between.", "The hybrid's gaps of these glasses can miss those of real films by about 2 eV either way. Silica's is 9.9 eV against a measured 8.9 (Afanas'ev and Stesmans, 2000), and MgO's barriers on GaN are 2.3 eV for holes and 0.1 for electrons, against a measured 1.2 and 2.8 (Supardan and colleagues, 2019)."], "quench_ps": 13.8, "partly_crystallised": false, "density_g_cm3": 4.827, "optical_permittivity_zz": 3.107, "gap_ev": {"r2scan": 2.826, "hse06": 3.877, "dielectric_dependent_pbe0": 5.292, "dielectric_dependent_pbe0_with_vibrations": 4.992}, "cations": {"Ba": {"anions_around": 6.0, "median_bond_angstrom": 2.715}, "Ga": {"anions_around": 4.059, "median_bond_angstrom": 1.854}}, "largest_force_left_ev_angstrom": 0.025, "structure_from_learned_potential": {"lattice_angstrom": [[12.315, 0.0, 0.0], [0.0, 12.315, 0.0], [0.0, 0.0, 12.315]], "sites_fractional": [["Ba", 0.3765, 0.3424, 0.5873], ["O", 0.0091, 0.884, 0.2572], ["O", 0.9447, 0.045, 0.1094], ["O", 0.1847, 0.8056, 0.8171], ["O", 0.4097, 0.4651, 0.7503], ["Ba", 0.1768, 0.8324, 0.3886], ["Ba", 0.5761, 0.5916, 0.6941], ["O", 0.3188, 0.841, 0.2291], ["O", 0.4936, 0.2587, 0.311], ["O", 0.8714, 0.5541, 0.4221], ["O", 0.5494, 0.0298, 0.2994], ["Ga", 0.9683, 0.3424, 0.8782], ["Ga", 0.5682, 0.036, 0.8372], ["O", 0.0272, 0.1067, 0.7089], ["O", 0.6828, 0.6338, 0.5183], ["O", 0.1515, 0.2354, 0.5046], ["Ga", 0.5453, 0.7002, 0.2243], ["Ga", 0.3129, 0.1275, 0.8413], ["O", 0.0509, 0.6001, 0.7363], ["Ba", 0.8291, 0.8905, 0.9545], ["O", 0.4528, 0.4746, 0.4158], ["O", 0.7996, 0.2171, 0.0526], ["Ba", 0.2331, 0.3699, 0.9745], ["Ga", 0.4907, 0.8944, 0.0418], ["Ga", 0.345, 0.0268, 0.5152], ["Ga", 0.0913, 0.3701, 0.4928], ["O", 0.2725, 0.642, 0.4157], ["O", 0.0904, 0.3688, 0.8044], ["O", 0.9168, 0.4713, 0.9431], ["O", 0.3735, 0.2189, 0.942], ["O", 0.8239, 0.3183, 0.833], ["Ga", 0.0933, 0.3863, 0.2092], ["Ga", 0.9693, 0.7609, 0.1796], ["O", 0.0655, 0.6527, 0.4977], ["O", 0.9832, 0.4024, 0.5899], ["O", 0.1471, 0.8825, 0.0633], ["Ga", 0.5593, 0.5102, 0.0556], ["Ba", 0.2523, 0.6678, 0.101], ["Ga", 0.01, 0.5803, 0.3768], ["Ga", 0.7526, 0.6649, 0.1519], ["O", 0.0901, 0.4894, 0.1001], ["O", 0.4735, 0.679, 0.8417], ["O", 0.5911, 0.2807, 0.6494], ["Ga", 0.5393, 0.4024, 0.3175], ["Ba", 0.8924, 0.6803, 0.6226], ["O", 0.2624, 0.1977, 0.717], ["O", 0.6843, 0.6606, 0.2869], ["Ba", 0.7831, 0.3684, 0.5798], ["Ga", 0.2844, 0.9363, 0.1153], ["Ga", 0.0663, 0.9783, 0.1578], ["Ga", 0.6568, 0.1545, 0.6113], ["O", 0.0709, 0.4363, 0.3573], ["Ga", 0.7741, 0.1936, 0.9071], ["O", 0.6632, 0.4501, 0.9586], ["O", 0.7729, 0.5333, 0.7413], ["Ga", 0.1551, 0.1424, 0.6293], ["Ga", 0.1432, 0.9018, 0.9146], ["Ba", 0.3857, 0.8348, 0.7571], ["O", 0.6652, 0.1359, 0.4634], ["Ga", 0.9449, 0.1897, 0.0856], ["O", 0.9813, 0.286, 0.1916], ["O", 0.3557, 0.8506, 0.9991], ["O", 0.5808, 0.8019, 0.6327], ["O", 0.4277, 0.4876, 0.9905], ["O", 0.0468, 0.6635, 0.2618], ["O", 0.6798, 0.4243, 0.3769], ["O", 0.2641, 0.6745, 0.6586], ["O", 0.6264, 0.0274, 0.6935], ["O", 0.6307, 0.1558, 0.9025], ["O", 0.1946, 0.0397, 0.1967], ["O", 0.5962, 0.9307, 0.9426], ["O", 0.4195, 0.0105, 0.1267], ["O", 0.5469, 0.8436, 0.1793], ["O", 0.8201, 0.7973, 0.1567], ["Ga", 0.5362, 0.1426, 0.396], ["Ga", 0.443, 0.9228, 0.2754], ["O", 0.2417, 0.5837, 0.8936], ["Ga", 0.0761, 0.4616, 0.6922], ["Ga", 0.972, 0.5638, 0.0518], ["Ga", 0.178, 0.663, 0.7832], ["O", 0.8593, 0.0855, 0.8518], ["O", 0.1876, 0.4605, 0.5788], ["Ga", 0.7269, 0.5657, 0.3947], ["Ga", 0.7805, 0.4679, 0.8714], ["O", 0.5722, 0.4114, 0.1694], ["O", 0.0055, 0.9472, 0.889], ["O", 0.2105, 0.0149, 0.5661], ["O", 0.8506, 0.5571, 0.1422], ["O", 0.2258, 0.3301, 0.1871], ["O", 0.019, 0.2181, 0.9524], ["O", 0.8069, 0.1622, 0.6273], ["Ba", 0.2627, 0.1908, 0.3142], ["Ga", 0.3881, 0.5629, 0.8626], ["O", 0.1888, 0.0511, 0.8893], ["O", 0.9942, 0.71, 0.0379], ["Ga", 0.4054, 0.6074, 0.3691], ["O", 0.8295, 0.9136, 0.684], ["Ba", 0.785, 0.3738, 0.1946], ["O", 0.3737, 0.9277, 0.4155], ["Ga", 0.8764, 0.0583, 0.7021], ["Ba", 0.5263, 0.327, 0.8424], ["Ga", 0.2037, 0.6089, 0.5424], ["Ba", 0.7514, 0.9622, 0.3035], ["O", 0.6166, 0.6475, 0.0878], ["O", 0.4257, 0.0383, 0.8004], ["O", 0.7072, 0.8729, 0.477], ["O", 0.5029, 0.7303, 0.3838], ["Ba", 0.5127, 0.1912, 0.1016], ["Ga", 0.0373, 0.0909, 0.8624], ["O", 0.4275, 0.6105, 0.2199], ["Ga", 0.6908, 0.9072, 0.6255], ["Ga", 0.6063, 0.7599, 0.4865], ["O", 0.4196, 0.1484, 0.4942]]}, "structure_after_r2scan": {"lattice_angstrom": [[12.242, -0.406, 0.136], [-0.406, 12.757, 0.09], [0.136, 0.09, 11.763]], "sites_fractional": [["Ba", 0.3681, 0.353, 0.5714], ["O", 0.0004, 0.8703, 0.2667], ["O", 0.9531, 0.0474, 0.1441], ["O", 0.1899, 0.8063, 0.8283], ["O", 0.4119, 0.4632, 0.7392], ["Ba", 0.1612, 0.8364, 0.4137], ["Ba", 0.5828, 0.5862, 0.6776], ["O", 0.3296, 0.8617, 0.2849], ["O", 0.469, 0.2835, 0.3405], ["O", 0.8781, 0.5682, 0.412], ["O", 0.4747, 0.0445, 0.327], ["Ga", 0.9652, 0.3211, 0.8803], ["Ga", 0.5429, 0.0447, 0.8104], ["O", 0.0178, 0.1148, 0.7194], ["O", 0.697, 0.6564, 0.5004], ["O", 0.136, 0.2528, 0.51], ["Ga", 0.5759, 0.7147, 0.1714], ["Ga", 0.2932, 0.123, 0.845], ["O", 0.0495, 0.5966, 0.7535], ["Ba", 0.7817, 0.874, 0.9088], ["O", 0.465, 0.5135, 0.4189], ["O", 0.7835, 0.189, 0.067], ["Ba", 0.2349, 0.359, 0.9807], ["Ga", 0.4955, 0.8968, 0.0279], ["Ga", 0.3492, 0.0419, 0.5964], ["Ga", 0.0851, 0.3829, 0.4988], ["O", 0.2845, 0.656, 0.4096], ["O", 0.0918, 0.3636, 0.8098], ["O", 0.9151, 0.4449, 0.9472], ["O", 0.3658, 0.2066, 0.9447], ["O", 0.8193, 0.2979, 0.8351], ["Ga", 0.086, 0.3684, 0.219], ["Ga", 0.0078, 0.7601, 0.1401], ["O", 0.0757, 0.6492, 0.4945], ["O", 0.9783, 0.4197, 0.6003], ["O", 0.1188, 0.8642, 0.0761], ["Ga", 0.5649, 0.5009, 0.0445], ["Ba", 0.253, 0.6552, 0.1087], ["Ga", 0.0207, 0.5857, 0.3619], ["Ga", 0.7815, 0.6569, 0.126], ["O", 0.0963, 0.4675, 0.1032], ["O", 0.486, 0.6676, 0.8349], ["O", 0.6027, 0.2885, 0.6451], ["Ga", 0.533, 0.4207, 0.3249], ["Ba", 0.9002, 0.6558, 0.6206], ["O", 0.2516, 0.2071, 0.7265], ["O", 0.703, 0.6861, 0.2633], ["Ba", 0.7846, 0.3718, 0.5504], ["Ga", 0.3154, 0.9338, 0.1485], ["Ga", 0.0704, 0.9715, 0.1715], ["Ga", 0.6588, 0.168, 0.5961], ["O", 0.0676, 0.444, 0.3572], ["Ga", 0.7569, 0.1773, 0.914], ["O", 0.6659, 0.4225, 0.9628], ["O", 0.7703, 0.5153, 0.7355], ["Ga", 0.1435, 0.1566, 0.6324], ["Ga", 0.1226, 0.8918, 0.9201], ["Ba", 0.4019, 0.8199, 0.7449], ["O", 0.6589, 0.1741, 0.4401], ["Ga", 0.9315, 0.1804, 0.1034], ["O", 0.9576, 0.2849, 0.2042], ["O", 0.3559, 0.8303, 0.0413], ["O", 0.606, 0.8033, 0.6381], ["O", 0.4305, 0.4781, 0.9838], ["O", 0.0717, 0.6721, 0.247], ["O", 0.68, 0.4492, 0.3673], ["O", 0.264, 0.675, 0.6664], ["O", 0.6125, 0.0389, 0.6668], ["O", 0.6092, 0.1493, 0.8963], ["O", 0.2087, 0.0225, 0.2016], ["O", 0.5618, 0.922, 0.8863], ["O", 0.4369, 0.0139, 0.0891], ["O", 0.6066, 0.8473, 0.1168], ["O", 0.8588, 0.7812, 0.0991], ["Ga", 0.5157, 0.161, 0.4108], ["Ga", 0.4351, 0.9104, 0.3831], ["O", 0.2467, 0.5778, 0.8971], ["Ga", 0.0796, 0.4672, 0.7064], ["Ga", 0.9872, 0.5412, 0.0456], ["Ga", 0.1759, 0.6661, 0.801], ["O", 0.8412, 0.0763, 0.8574], ["O", 0.1898, 0.4685, 0.5826], ["Ga", 0.737, 0.5857, 0.3739], ["Ga", 0.7834, 0.4417, 0.8648], ["O", 0.5593, 0.4155, 0.171], ["O", 0.9842, 0.9342, 0.8966], ["O", 0.2018, 0.043, 0.5623], ["O", 0.8649, 0.5482, 0.1452], ["O", 0.2092, 0.3015, 0.2033], ["O", 0.0089, 0.2036, 0.9617], ["O", 0.8089, 0.1711, 0.6133], ["Ba", 0.2544, 0.1677, 0.3438], ["Ga", 0.3897, 0.5565, 0.8553], ["O", 0.1715, 0.04, 0.8984], ["O", 0.0375, 0.6737, 0.0124], ["Ga", 0.4233, 0.6416, 0.3632], ["O", 0.8245, 0.9343, 0.68], ["Ba", 0.7694, 0.3684, 0.178], ["O", 0.3851, 0.9173, 0.5321], ["Ga", 0.8693, 0.0745, 0.6985], ["Ba", 0.5173, 0.3215, 0.8331], ["Ga", 0.2136, 0.6116, 0.5407], ["Ba", 0.7926, 0.9238, 0.256], ["O", 0.6447, 0.6314, 0.0571], ["O", 0.3958, 0.044, 0.759], ["O", 0.7067, 0.9032, 0.4569], ["O", 0.5066, 0.7746, 0.3915], ["Ba", 0.4934, 0.1941, 0.1153], ["Ga", 0.0203, 0.076, 0.876], ["O", 0.4509, 0.6406, 0.2087], ["Ga", 0.692, 0.9275, 0.6127], ["Ga", 0.6267, 0.7769, 0.4821], ["O", 0.4131, 0.1589, 0.5287]]}, "run_times": ["r²SCAN and HSE06 on the channel's crystal in our DFT code (8 atoms): 8 s on 16 vCPUs (Intel Xeon).", "melt, quench and vibrations of the glass with PET-MAD, 6 runs (113 atoms): 2,467 to 2,678 s each on 4 vCPUs (AMD EPYC).", "r²SCAN relaxation of the glass in our DFT code, 6 runs (113 atoms): 236 to 598 s each on 16 vCPUs (AMD EPYC, Intel Xeon).", "levels of the glass in our DFT code, once with HSE06 and twice with dielectric-dependent PBE0, 6 runs (113 atoms): 511 to 1,018 s each on 16 vCPUs (AMD EPYC, Intel Xeon).", "melt and quench of the insulator on the channel with PET-MAD, 10 runs (281 atoms): 653 to 2,136 s each on 16 vCPUs (AMD EPYC, Intel Xeon).", "r²SCAN relaxation of the stack in our DFT code, 10 runs (377 atoms): 212 to 512 s each on 16 vCPUs (Intel Xeon)."]}